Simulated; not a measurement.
{"material": "amorphous As₃₅Sb₃₀Se₃₅", "family": "infrared chalcogenide glasses", "design": {"base": "As", "second": "Sb", "second_percent": 30, "third": "Se", "third_percent": 35, "fourth": null, "fourth_percent": 0}, "nominal_atomic_percent": {"As": 35.0, "Sb": 30.0, "Se": 35.0}, "method": "One cell of this glass, which learned potentials quenched from the melt and DFT then relaxed. One cell's values scatter about the glass's. The melts were cooled under a load, which was chosen to bring six trial glasses near their measured densities. So fast a quench leaves more disorder than a real glass has, and the composition may really crystallise or unmix. VASP then calculated the cells in r²SCAN+rVV10 at one k-point, without spin. A cell counts as relaxed if no force is over 0.15 eV/Å. A learned potential proposes how the ions follow a strain or a field, and directions in which it slides are pinned. That can leave one cell's modulus a fifth too high. The moduli are Voigt's averages, an upper bound. Neighbours are counted within 0.4 Å of the sum of their covalent radii but not across four-membered rings, and their means are over the atoms. The mean bond length averages each kind of bond's median. The formation energy is from the elements' crystals and molecules, whose runs had their own cutoff and k-meshes, with no correction. The electrons' responses are plain r²SCAN's. The spectrum is of independent electrons on a finer mesh, with the empty bands raised by HSE06's shift. Tauc's line is fitted where α is 100,000 to 400,000 per cm. The index is at 1550 nm, from that spectrum alone. The index leaves out the defects' absorption, below the Tauc gap or under 0.25 eV in r²SCAN. A nearly gapless cell's index can be a fifth from the others'.", "check_against_measurements": {"summary": "Against measurements on chalcogenide films and glasses, this method's mean error, and its root-mean-square error in a change, were: density 3% low and 4% (32 cases, and 1 with no value); Young's modulus 14% low and 20% (32 cases); index 7% high and 11% (18 cases); dielectric constant κ 4% high and 24% (8 cases, and 2 with no value); Tauc gap 22% low and 29% (27 cases). Over amorphous materials of all sorts, they were 1% high and 2% for 50 bond lengths, and 1% high and 13% for 53 coordination numbers. Between like materials the Tauc gap did no better than predicting no change. There were too few cases to judge dielectric constant κ. No formation energy or thermal conductivity was compared.", "properties": {"density": {"bar": "met", "least_change_taken_as_resolved": "10%"}, "Young's modulus": {"bar": "missed, with an error in a change of 20%, against a bar of 13% and 44% for predicting no change", "least_change_taken_as_resolved": "22%"}, "refractive index": {"bar": "missed, with an error in a change of 11%, against a bar of 3.5% and 22% for predicting no change", "least_change_taken_as_resolved": "13%"}, "mean bond length": {"bar": "missed, with an error in a change of 2.7% among films, against a bar of 2% and 22% for predicting no change", "least_change_taken_as_resolved": "4%"}, "mean coordination number": {"bar": "missed, with an error in a change of 13% (15% among films), against a bar of 10% and 69% for predicting no change", "least_change_taken_as_resolved": "17%"}}, "failed": {"Tauc gap, between like materials": "an error in a change of 29%, against a bar of 9% and 24% for predicting no change"}}, "atoms_in_the_cell": {"As": 34, "Sb": 30, "Se": 34}, "density_g_per_cm3": 5.258, "youngs_modulus_gpa": 22.183, "mean_coordination": 2.735, "mean_bond_length_angstrom": 2.607, "formation_energy_ev_per_atom": -0.034, "static_dielectric_constant": 24.224, "refractive_index": 4.0, "tauc_gap_ev": 0.784, "bulk_modulus_gpa": 19.434, "shear_modulus_gpa": 8.468, "electronic_dielectric_constant": 13.139, "hse06_gap_between_levels_at_gamma_ev": 0.901, "failures": [], "structure_from_the_learned_potential": {"cubic_cell_side_angstrom": 14.04, "positions_angstrom": {"As": [[13.617, 9.431, 10.958], [13.436, 3.389, 0.731], [12.179, 7.096, 6.364], [0.696, 8.512, 13.008], [1.272, 11.593, 2.363], [1.445, 2.128, 7.593], [11.058, 9.12, 1.247], [4.068, 1.701, 0.685], [1.247, 5.374, 5.373], [13.563, 2.175, 4.009], [13.958, 5.556, 10.687], [1.008, 5.77, 8.447], [8.032, 3.53, 11.309], [10.358, 8.532, 7.202], [11.439, 10.086, 11.892], [0.691, 8.46, 3.401], [4.862, 10.328, 8.493], [9.072, 8.543, 5.117], [13.795, 7.894, 7.991], [12.522, 8.721, 4.488], [2.57, 13.553, 3.164], [13.093, 4.296, 5.286], [12.218, 10.892, 0.003], [9.865, 10.869, 2.516], [7.111, 9.278, 6.451], [2.381, 5.23, 13.846], [1.777, 6.598, 11.905], [2.387, 3.366, 9.485], [12.487, 7.441, 10.038], [1.205, 3.026, 2.409], [9.223, 1.009, 9.386], [10.015, 3.289, 9.781], [6.663, 7.02, 7.347], [1.815, 0.928, 1.261]], "Sb": [[5.378, 9.285, 4.313], [3.852, 12.703, 7.838], [5.125, 13.439, 13.858], [7.361, 10.305, 1.545], [12.851, 5.973, 1.188], [12.923, 12.446, 3.373], [8.438, 10.517, 9.009], [10.342, 12.25, 10.55], [1.198, 12.391, 10.341], [7.477, 1.262, 7.306], [13.565, 0.602, 9.725], [10.549, 12.948, 5.969], [9.264, 5.013, 0.528], [2.952, 10.003, 13.241], [6.826, 13.21, 3.498], [9.089, 2.369, 5.144], [4.64, 6.563, 0.642], [2.835, 3.134, 5.389], [13.34, 3.715, 7.865], [7.839, 6.117, 5.1], [4.917, 2.421, 8.918], [8.997, 6.656, 8.636], [11.653, 2.969, 11.945], [6.021, 2.938, 2.242], [1.96, 8.883, 5.746], [3.938, 3.365, 12.62], [11.462, 2.239, 2.188], [9.427, 8.509, 13.199], [3.981, 7.063, 10.297], [10.186, 12.567, 0.417]], "Se": [[5.636, 1.22, 4.461], [3.526, 13.55, 10.335], [7.356, 0.015, 1.029], [2.957, 9.385, 9.638], [12.157, 0.371, 11.931], [3.539, 10.956, 5.131], [7.599, 7.774, 1.335], [1.402, 12.051, 14.035], [11.083, 1.396, 6.577], [3.362, 8.838, 1.469], [6.275, 11.561, 10.02], [9.569, 4.742, 6.428], [10.739, 5.409, 2.674], [4.045, 7.267, 5.107], [6.427, 4.416, 9.716], [12.597, 0.077, 1.266], [1.205, 2.233, 11.23], [8.062, 12.797, 6.845], [0.186, 0.13, 5.03], [4.396, 12.32, 2.052], [11.081, 5.964, 12.937], [1.113, 6.114, 3.056], [11.971, 12.252, 8.587], [5.259, 7.843, 12.38], [9.441, 14.008, 3.671], [4.427, 4.672, 3.095], [8.076, 8.403, 10.426], [6.163, 4.213, 13.677], [1.358, 12.021, 7.766], [13.55, 10.581, 5.572], [9.831, 2.49, 13.839], [8.237, 10.93, 13.144], [4.74, 4.083, 6.894], [7.541, 1.163, 11.178]]}}, "structure_relaxed_by_dft": {"cubic_cell_side_angstrom": 14.105, "positions_angstrom": {"As": [[13.437, 9.482, 10.884], [13.602, 3.404, 0.69], [12.194, 7.062, 6.168], [0.434, 8.56, 12.934], [1.253, 11.638, 2.376], [1.542, 2.025, 7.599], [10.924, 8.915, 1.267], [4.146, 2.066, 0.842], [1.292, 5.375, 5.483], [13.68, 2.095, 3.943], [13.976, 5.598, 10.63], [1.018, 5.63, 8.381], [8.152, 3.582, 11.296], [10.448, 8.532, 7.094], [11.188, 9.8, 11.875], [0.815, 8.586, 3.629], [4.898, 10.363, 8.534], [9.182, 8.442, 4.975], [13.936, 7.731, 7.731], [12.576, 8.735, 4.358], [2.768, 13.578, 3.012], [13.235, 4.226, 5.2], [12.191, 10.519, 13.983], [10.089, 10.818, 2.586], [7.126, 9.108, 6.225], [2.29, 5.444, 13.833], [1.702, 6.736, 11.834], [2.411, 3.331, 9.528], [12.596, 7.462, 9.781], [1.276, 3.021, 2.416], [9.498, 1.108, 9.354], [10.169, 3.442, 9.788], [6.854, 6.825, 7.142], [1.965, 0.971, 1.188]], "Sb": [[5.071, 8.732, 4.467], [3.827, 12.753, 7.865], [5.438, 14.066, 13.864], [7.475, 10.517, 1.907], [13.009, 5.98, 1.233], [13.029, 12.572, 3.524], [8.364, 10.536, 9.049], [10.247, 12.08, 10.719], [1.171, 12.38, 10.417], [7.667, 1.532, 7.386], [13.587, 0.503, 9.749], [10.352, 12.751, 6.251], [9.45, 5.09, 0.483], [2.645, 10.185, 13.234], [6.811, 13.493, 3.545], [9.383, 2.232, 5.151], [4.502, 6.846, 0.614], [2.866, 3.17, 5.455], [13.441, 3.575, 7.765], [8.186, 5.881, 4.983], [4.941, 2.397, 8.996], [9.111, 6.685, 8.582], [11.852, 3.067, 11.941], [6.206, 3.423, 2.361], [1.882, 9.315, 6.053], [3.94, 3.588, 12.745], [11.564, 2.172, 2.031], [8.981, 8.34, 13.557], [3.98, 7.199, 10.335], [10.438, 12.463, 0.416]], "Se": [[5.817, 1.562, 4.451], [3.483, 13.561, 10.374], [7.604, 0.268, 1.19], [2.931, 9.489, 9.661], [12.068, 0.44, 11.85], [3.813, 10.988, 5.019], [7.449, 7.945, 1.703], [1.049, 12.1, 0.03], [11.225, 1.079, 6.69], [3.142, 9.009, 1.385], [6.228, 11.507, 10.197], [9.833, 4.595, 6.503], [10.867, 5.308, 2.685], [3.732, 7.348, 6.188], [6.398, 4.446, 9.822], [12.645, 14.057, 1.141], [1.165, 2.177, 11.239], [7.841, 13.062, 7.092], [0.476, 0.129, 4.965], [4.436, 12.464, 1.508], [11.371, 6.046, 13.112], [1.376, 6.291, 3.235], [11.92, 12.17, 8.766], [5.179, 8.074, 12.423], [9.478, 13.82, 3.837], [4.67, 5.127, 3.341], [8.004, 8.33, 10.343], [6.187, 4.456, 13.699], [1.304, 12.094, 7.813], [13.286, 10.663, 5.608], [9.983, 2.55, 13.816], [7.963, 10.808, 13.449], [4.746, 4.088, 6.988], [7.7, 1.219, 11.122]]}}, "run_times": ["melt and quench on a learned NEP in LAMMPS, and an anneal on PET-MAD-S 1.6, 6 runs (98 to 102 atoms): 772 to 1,178 s each on 4 vCPUs (AMD EPYC, Intel Xeon).", "r²SCAN+rVV10 relaxation in VASP, 6 runs (98 to 102 atoms): 893 to 2,186 s each on 16 vCPUs (AMD EPYC, Intel Xeon).", "r²SCAN response to a field in VASP, 2 runs (98 to 99 atoms): 2,693 to 8,177 s each on 16 vCPUs (AMD EPYC).", "r²SCAN+rVV10 force constants in VASP, 2 runs (98 to 99 atoms): 541 to 872 s each on 16 vCPUs (AMD EPYC, Intel Xeon).", "r²SCAN+rVV10 elastic constants in VASP, 6 runs (98 to 102 atoms): 803 to 1,860 s each on 16 vCPUs (AMD EPYC, Intel Xeon).", "HSE06 levels in VASP, 4 runs (98 to 99 atoms): 217 to 254 s each on 16 vCPUs (AMD EPYC).", "r²SCAN optical spectrum in VASP, 4 runs (98 to 99 atoms): 516 to 1,262 s each on 16 vCPUs (AMD EPYC).", "r²SCAN response to a field in VASP, with no result, 2 runs: 85 to 3,947 s each on 16 vCPUs (AMD EPYC, Intel Xeon)."]}